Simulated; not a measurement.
{"formula": "AgIn5Se8", "space_group": "P-42m", "property": "dielectric response", "method": {"name": "r²SCAN perturbation theory for the field, and r²SCAN+rVV10 finite displacements for the vibrations, at 0 K", "program": "dft"}, "notes": ["In our tests on crystals that have gaps under 1.5 eV and no Pb or Bi, the electronic permittivity was up to 40% off.", "The indices and the reflectance, at normal incidence, hold well below the gap and above the vibrations, and the polarisability is by Clausius and Mossotti's relation. A single permittivity is a mean over directions, and the single index and the reflectance follow from the mean electronic permittivity. The principal indices are listed lowest first, and the birefringence is their spread.", "Tensors have x along a and y in the plane of a and b, and a Born tensor is that of the atom at its site's listed position, with a row for each direction of the field. An element's sites are numbered in the structure's order.", "The listed frequencies are harmonic, at Γ and transverse, with each degenerate set given once. Stability away from Γ wasn't calculated.", "The static permittivity is for a cell that keeps its shape, so it leaves out any part from a piezoelectric strain.", "The remaining notes are on the crystal's structure and ground state.", "A real form can lie above another if it is made at high pressure or temperature. DFT can also misrank two forms, as r²SCAN puts rutile above anatase, and hcp Co above bcc.", "r²SCAN+rVV10 puts Cu's and Ag's filled d levels too high, so such a compound's gap is typically 0.6 to 1.1 eV too narrow, and can close."], "caution": "Some of these results are doubtful; see the notes after them.", "values": {"static_permittivity": 11.2, "electronic_permittivity": 7.34, "ionic_permittivity": 3.84, "refractive_index": 2.71, "principal_refractive_indices": [2.701, 2.712, 2.712], "birefringence": 0.011, "reflectance_below_the_gap": 0.212, "electronic_polarisability_Å3_per_formula_unit": 64.1, "static_permittivity_tensor": [[11.6, 0, 0], [0, 11.6, 0], [0, 0, 10.4]], "electronic_permittivity_tensor": [[7.36, 0, 0], [0, 7.36, 0], [0, 0, 7.3]], "born_charges_e": [{"site": "Ag", "mean": 1.13, "tensor": [[1.07, 0, 0], [0, 1.07, 0], [0, 0, 1.24]]}, {"site": "In1", "mean": 2.79, "tensor": [[2.61, 0, 0], [0, 2.61, 0], [0, 0, 3.16]]}, {"site": "In2", "mean": 2.83, "tensor": [[3.11, -0.45, 0], [0.58, 2.88, 0], [0, 0, 2.5]]}, {"site": "Se1", "mean": -2.09, "tensor": [[-2.08, 0.53, -0.4], [0.53, -2.08, -0.4], [-0.43, -0.43, -2.11]]}, {"site": "Se2", "mean": -1.72, "tensor": [[-1.83, 0.83, 0.21], [0.83, -1.83, 0.21], [0.03, 0.03, -1.49]]}], "infrared_active_frequencies_cm-1": [33, 41, 44, 58, 79, 81, 89, 135, 138, 156, 170, 179, 198, 205, 212, 214, 220], "permittivity_that_each_adds": [0.35, 0.15, 0.22, 0.15, 0.08, 0.06, 0.19, 0.02, 0.46, 0.0, 0.58, 0.1, 0.26, 0.35, 0.18, 0.33, 0.33], "other_optical_frequencies_cm-1": [52, 62, 62, 129, 155, 172, 183, 184, 219, 225, 235], "highest_polar_longitudinal_frequency_cm-1": 237}, "structure": {"cell": {"a": 5.799, "c": 11.761}, "sites": [["Ag", "1a", 0, 0, 0], ["In", "1b", 0.5, 0.5, 0.5], ["In", "4m", 0, 0.5, 0.2453], ["Se", "4n", 0.225, 0.225, 0.3883], ["Se", "4n", 0.2754, 0.2754, 0.8836]], "relaxed_in": "r²SCAN+rVV10", "starting_structure": "a measured one from the Crystallography Open Database"}, "ground_state": {"method": "r²SCAN+rVV10", "program": "dft", "energy_above_hull_meV_per_atom": 6, "magnetic_order": "none"}, "notes_on_the_results": {"notes": ["The least direct gap is only 0.74 eV in r²SCAN, whose gaps are usually too narrow, so the electronic permittivity and the figures that follow from it may be too large. In our tests r²SCAN's ε∞ was 7% above measurement in GaAs, but 29% in Cu₂O, whose band edge has d states.", "Of the 3.84 that the ions add to the mean permittivity, 0.58 comes from the vibration at 170 cm⁻¹ (kinetic energy 67% Se and 32% In), 0.46 from that at 138 cm⁻¹ (50% Se, 39% Ag and 10% In) and 0.35 from that at 205 cm⁻¹ (54% Se and 46% In). The lowest vibration that adds 0.1 or more is at 33 cm⁻¹ (48% Ag, 40% Se and 13% In), and adds 0.35. The polar vibrations' mean frequency, weighted by what each adds and taken over inverse squares, is 74 cm⁻¹.", "The lowest optical vibration's kinetic energy is 48% Ag, 40% Se and 13% In, and the highest one's 51% In and 49% Se.", "The remaining notes are on the crystal's structure and ground state.", "The crystal lies 6 meV per atom above another structure of this formula, one built by analogy with a form of AgIn₅S₈, in space group F-43m."], "on_the_method": {"known_error": "In our tests against measurements, in r²SCAN, electronic permittivities over 5, in transition metals' compounds, were typically 16% too high (12 crystals), and static ones under 20 in those compounds were 13% off (10, mostly measured at room temperature)."}}, "run_times": {"this_property": ["r²SCAN+rVV10 finite-difference Γ-point phonons with their ground state (14 atoms, 100 k-points): 3.8 min on 16 vCPUs (AMD EPYC).", "r²SCAN DFPT permittivity and Born charges with their ground state (14 atoms, 100 k-points, 405-point k-mesh for the density and further k-points of its own for the field's response): 3.0 min on 16 vCPUs (AMD EPYC).", "Together these used 1.8 vCPU-hours."]}}